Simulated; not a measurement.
{"series": "Core levels of the products of the adsorption of compounds of Zr on hydroxylated anatase TiO₂(001), with 4.7 terminal OH per nm²", "what_changes": "the ligands", "about": "These values are gathered from the members' own records, and the series may have further members that aren't given here. A pair of members is compared in the methods that have both. The methods disagree on it if two put it in opposite orders, each by more than any stated margin, and it's otherwise too close to tell if one is within that margin. Signs are counted likewise. A percentage is null where the mean size is within the margin. Agreement between methods doesn't show that they're right.", "quantities": [{"quantity": "Zr 3d5/2 binding energy from the clean face's vacuum level, in eV", "methods_and_checks": ["Plane-wave PAW DFT in VASP 6.6.1, as the difference of total energies with and without a core hole, corrected on a surface for the hole's periodic images. Each functional takes the same structure, which r²SCAN+rVV10 in our DFT code relaxed, mostly from a learned potential's proposal. Each element's binding energies are tied to one measured line, so the functionals' agreement on their size shows little, and it's their changes between members that test them. The runs have a frozen core, and on our test molecules r²SCAN's 2p shifts of Al, Si, P and S were on average 6 to 7% larger than all-electron PySCF's, by up to 0.6 eV, and some metals' were off by as large a share or more. A small shift whose initial- and final-state parts nearly cancel can be off by a larger one. A member with unlike atoms of an element gives the sort that its note names. Unless the quantity names an element, that atom can be of another element from one member to the next, as the one that binds comes first. Outside metals each face has its own zero, its vacuum level, so a change of binding energy between faces includes that of their potentials, and spectra wouldn't show it as it stands. Members can differ in their site and coverage, and their own records have the known errors."], "members": [{"member": "Zr(NMe2)4", "note": "3d5/2 of Zr in C8H26N4Zr, bonded to 4 N, and to 2 O of the surface; its sort is unchecked against measurements", "r²SCAN": 186.58, "HSE06": 186.63, "PBEsol": 186.2}, {"member": "ZrCp(NMe2)3", "note": "3d5/2 of Zr in C11H24N3Zr, bonded to 3 N and 5 C, and to O of the surface; its sort is unchecked against measurements", "r²SCAN": 185.93, "HSE06": 185.87, "PBEsol": 185.62}], "agreement": {"margin": 0.1, "all methods": {"on_each_member's_sign": {"agree": 2, "disagree": 0}, "on_each_pair's_order": {"agree": 1, "disagree": 0}}, "HSE06 against r²SCAN": {"on_each_member's_sign": {"agree": 2, "disagree": 0}, "on_each_pair's_order": {"agree": 1, "disagree": 0}, "mean_difference": -0.005, "mean_absolute_difference_as_percent_of_the_mean_size": 0.0, "mean_absolute_difference_in_changes_between_members_as_percent_of_their_mean_size": 16.9}, "PBEsol against r²SCAN": {"on_each_member's_sign": {"agree": 2, "disagree": 0}, "on_each_pair's_order": {"agree": 1, "disagree": 0}, "mean_difference": -0.345, "mean_absolute_difference_as_percent_of_the_mean_size": 0.2, "mean_absolute_difference_in_changes_between_members_as_percent_of_their_mean_size": 10.8}}}, {"quantity": "shift of the named atom's line from the free molecule's, in eV", "methods_and_checks": ["Plane-wave PAW DFT in VASP 6.6.1, as the difference of total energies with and without a core hole, corrected on a surface for the hole's periodic images. Each functional takes the same structure, which r²SCAN+rVV10 in our DFT code relaxed, mostly from a learned potential's proposal. Each element's binding energies are tied to one measured line, so the functionals' agreement on their size shows little, and it's their changes between members that test them. The runs have a frozen core, and on our test molecules r²SCAN's 2p shifts of Al, Si, P and S were on average 6 to 7% larger than all-electron PySCF's, by up to 0.6 eV, and some metals' were off by as large a share or more. A small shift whose initial- and final-state parts nearly cancel can be off by a larger one. A member with unlike atoms of an element gives the sort that its note names. Unless the quantity names an element, that atom can be of another element from one member to the next, as the one that binds comes first. Outside metals each face has its own zero, its vacuum level, so a change of binding energy between faces includes that of their potentials, and spectra wouldn't show it as it stands. Members can differ in their site and coverage, and their own records have the known errors."], "members": [{"member": "Zr(NMe2)4", "note": "3d5/2 of Zr in C8H26N4Zr, bonded to 4 N, and to 2 O of the surface; counted from free Zr(NMe2)4's Zr bonded to 4 N; its sort is unchecked against measurements", "r²SCAN": 1.36, "HSE06": 1.41, "PBEsol": 1.27}, {"member": "ZrCp(NMe2)3", "note": "3d5/2 of Zr in C11H24N3Zr, bonded to 3 N and 5 C, and to O of the surface; counted from free ZrCp(NMe2)3's Zr bonded to 3 N and 5 C; its sort is unchecked against measurements", "r²SCAN": 0.47, "HSE06": 0.47, "PBEsol": 0.43}], "agreement": {"margin": 0.1, "all methods": {"on_each_member's_sign": {"agree": 2, "disagree": 0}, "on_each_pair's_order": {"agree": 1, "disagree": 0}}, "HSE06 against r²SCAN": {"on_each_member's_sign": {"agree": 2, "disagree": 0}, "on_each_pair's_order": {"agree": 1, "disagree": 0}, "mean_difference": 0.025, "mean_absolute_difference_as_percent_of_the_mean_size": 2.7, "mean_absolute_difference_in_changes_between_members_as_percent_of_their_mean_size": 5.6}, "PBEsol against r²SCAN": {"on_each_member's_sign": {"agree": 2, "disagree": 0}, "on_each_pair's_order": {"agree": 1, "disagree": 0}, "mean_difference": -0.065, "mean_absolute_difference_as_percent_of_the_mean_size": 7.1, "mean_absolute_difference_in_changes_between_members_as_percent_of_their_mean_size": 5.6}}}, {"quantity": "N 1s binding energy from the clean face's vacuum level, in eV", "methods_and_checks": ["Plane-wave PAW DFT in VASP 6.6.1, as the difference of total energies with and without a core hole, corrected on a surface for the hole's periodic images. Each functional takes the same structure, which r²SCAN+rVV10 in our DFT code relaxed, mostly from a learned potential's proposal. Each element's binding energies are tied to one measured line, so the functionals' agreement on their size shows little, and it's their changes between members that test them. The runs have a frozen core, and on our test molecules r²SCAN's 2p shifts of Al, Si, P and S were on average 6 to 7% larger than all-electron PySCF's, by up to 0.6 eV, and some metals' were off by as large a share or more. A small shift whose initial- and final-state parts nearly cancel can be off by a larger one. A member with unlike atoms of an element gives the sort that its note names. Unless the quantity names an element, that atom can be of another element from one member to the next, as the one that binds comes first. Outside metals each face has its own zero, its vacuum level, so a change of binding energy between faces includes that of their potentials, and spectra wouldn't show it as it stands. Members can differ in their site and coverage, and their own records have the known errors."], "members": [{"member": "Zr(NMe2)4", "note": "1s of N in C8H26N4Zr, bonded to H, 2 C and Zr; its sort is unchecked against measurements", "r²SCAN": 404.98, "HSE06": 405.09, "PBEsol": 405.01}, {"member": "ZrCp(NMe2)3", "note": "1s of N in C11H24N3Zr, bonded to H, 2 C and Zr; its sort is unchecked against measurements", "r²SCAN": 405.09, "HSE06": 405.17, "PBEsol": 405.1}], "agreement": {"margin": 0.1, "all methods": {"on_each_member's_sign": {"agree": 2, "disagree": 0}, "on_each_pair's_order": {"agree": 0, "disagree": 0, "too_close_to_tell": 1}}, "HSE06 against r²SCAN": {"on_each_member's_sign": {"agree": 2, "disagree": 0}, "on_each_pair's_order": {"agree": 0, "disagree": 0, "too_close_to_tell": 1}, "mean_difference": 0.095, "mean_absolute_difference_as_percent_of_the_mean_size": 0.0, "mean_absolute_difference_in_changes_between_members_as_percent_of_their_mean_size": 27.3}, "PBEsol against r²SCAN": {"on_each_member's_sign": {"agree": 2, "disagree": 0}, "on_each_pair's_order": {"agree": 0, "disagree": 0, "too_close_to_tell": 1}, "mean_difference": 0.02, "mean_absolute_difference_as_percent_of_the_mean_size": 0.0, "mean_absolute_difference_in_changes_between_members_as_percent_of_their_mean_size": 18.2}}}, {"quantity": "C 1s binding energy from the clean face's vacuum level, in eV", "methods_and_checks": ["Plane-wave PAW DFT in VASP 6.6.1, as the difference of total energies with and without a core hole, corrected on a surface for the hole's periodic images. Each functional takes the same structure, which r²SCAN+rVV10 in our DFT code relaxed, mostly from a learned potential's proposal. Each element's binding energies are tied to one measured line, so the functionals' agreement on their size shows little, and it's their changes between members that test them. The runs have a frozen core, and on our test molecules r²SCAN's 2p shifts of Al, Si, P and S were on average 6 to 7% larger than all-electron PySCF's, by up to 0.6 eV, and some metals' were off by as large a share or more. A small shift whose initial- and final-state parts nearly cancel can be off by a larger one. A member with unlike atoms of an element gives the sort that its note names. Unless the quantity names an element, that atom can be of another element from one member to the next, as the one that binds comes first. Outside metals each face has its own zero, its vacuum level, so a change of binding energy between faces includes that of their potentials, and spectra wouldn't show it as it stands. Members can differ in their site and coverage, and their own records have the known errors."], "members": [{"member": "Zr(NMe2)4", "note": "1s of C in C8H26N4Zr, bonded to 3 H and N; its sort is unchecked against measurements", "r²SCAN": 291.2, "HSE06": 291.25, "PBEsol": 291.12}, {"member": "ZrCp(NMe2)3", "note": "1s of C in C11H24N3Zr, bonded to 3 H and N; its sort is unchecked against measurements", "r²SCAN": 290.66, "HSE06": 290.67, "PBEsol": 290.64}], "agreement": {"margin": 0.1, "all methods": {"on_each_member's_sign": {"agree": 2, "disagree": 0}, "on_each_pair's_order": {"agree": 1, "disagree": 0}}, "HSE06 against r²SCAN": {"on_each_member's_sign": {"agree": 2, "disagree": 0}, "on_each_pair's_order": {"agree": 1, "disagree": 0}, "mean_difference": 0.03, "mean_absolute_difference_as_percent_of_the_mean_size": 0.0, "mean_absolute_difference_in_changes_between_members_as_percent_of_their_mean_size": 7.4}, "PBEsol against r²SCAN": {"on_each_member's_sign": {"agree": 2, "disagree": 0}, "on_each_pair's_order": {"agree": 1, "disagree": 0}, "mean_difference": -0.05, "mean_absolute_difference_as_percent_of_the_mean_size": 0.0, "mean_absolute_difference_in_changes_between_members_as_percent_of_their_mean_size": 11.1}}}, {"quantity": "shift from the substrate's own line, of a surface atom that the species has changed, in eV", "methods_and_checks": ["Plane-wave PAW DFT in VASP 6.6.1, as the difference of total energies with and without a core hole, corrected on a surface for the hole's periodic images. Each functional takes the same structure, which r²SCAN+rVV10 in our DFT code relaxed, mostly from a learned potential's proposal. Each element's binding energies are tied to one measured line, so the functionals' agreement on their size shows little, and it's their changes between members that test them. The runs have a frozen core, and on our test molecules r²SCAN's 2p shifts of Al, Si, P and S were on average 6 to 7% larger than all-electron PySCF's, by up to 0.6 eV, and some metals' were off by as large a share or more. A small shift whose initial- and final-state parts nearly cancel can be off by a larger one. A member with unlike atoms of an element gives the sort that its note names. Unless the quantity names an element, that atom can be of another element from one member to the next, as the one that binds comes first. Outside metals each face has its own zero, its vacuum level, so a change of binding energy between faces includes that of their potentials, and spectra wouldn't show it as it stands. Members can differ in their site and coverage, and their own records have the known errors."], "members": [{"member": "Zr(NMe2)4", "note": "1s of surface O bonded to Ti, and to Zr of the species; its sort is unchecked against measurements", "r²SCAN": -0.31, "HSE06": -0.38, "PBEsol": -0.26}, {"member": "ZrCp(NMe2)3", "note": "1s of surface O bonded to Ti, and to Zr of the species; its sort is unchecked against measurements", "r²SCAN": -0.47, "HSE06": -0.52, "PBEsol": -0.39}], "agreement": {"margin": 0.1, "all methods": {"on_each_member's_sign": {"agree": 2, "disagree": 0}, "on_each_pair's_order": {"agree": 1, "disagree": 0}}, "HSE06 against r²SCAN": {"on_each_member's_sign": {"agree": 2, "disagree": 0}, "on_each_pair's_order": {"agree": 1, "disagree": 0}, "mean_difference": -0.06, "mean_absolute_difference_as_percent_of_the_mean_size": 15.4, "mean_absolute_difference_in_changes_between_members_as_percent_of_their_mean_size": 12.5}, "PBEsol against r²SCAN": {"on_each_member's_sign": {"agree": 2, "disagree": 0}, "on_each_pair's_order": {"agree": 1, "disagree": 0}, "mean_difference": 0.065, "mean_absolute_difference_as_percent_of_the_mean_size": 16.7, "mean_absolute_difference_in_changes_between_members_as_percent_of_their_mean_size": 18.7}}}]}